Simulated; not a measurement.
{"formula": "Ba2Sr2Y2Cu6O13", "space_group": "Fmm2", "property": "relaxed structure and formation energy", "method": {"name": "r²SCAN+U (U = 3 eV on Cu)", "program": "dft", "known_error": "On oxides, oxysalts and halides of mono- and divalent Cu in our tests, each left out of the fit of its elements' energies, it missed measured formation enthalpies by 0.02 eV per atom on average. Its competing phases and elements may have used any of our builds. Put on one zero, their energies agreed within 0.13 meV per atom in nine of ten, but about one magnetic run in fifty ended in another state."}, "notes": ["A learned potential took the relaxation's first steps, and DFT finished it. No distortion of lower symmetry was looked for, except any that an order of spins or orbitals brings, so the crystal may be unstable against one.", "The hull is built from a list of measured and predicted phases of these elements, in the same method. Most of those were relaxed by a learned potential and then loosely by DFT, which in a few left the potential's cell as it was.", "The energies of the metals with a U, and of O₂, F₂ and Cl₂, each have a shift that is fitted to measured formation enthalpies.", "A label such as Cu1 counts that element's sites, in the structure's order.", "Our list of phases has no other structure of this formula, so none was compared.", "In our tests on ten oxides and oxychlorides of divalent Cu, the gap in r²SCAN with a U missed measured ones by 0.4 eV on average, and was from 1.0 too narrow to 0.4 too wide.", "r²SCAN+U can choose the wrong magnetic order, or give one to a crystal that really has none."], "caution": "Some of these results are doubtful; see the notes after them.", "values": {"formation_energy_eV_per_atom": -2.142, "energy_above_hull_meV_per_atom": 36, "band_gap_eV": 0.98, "gap_is_direct": false, "least_direct_gap_eV": 1.01, "density_g_per_cm3": 5.89, "volume_Å3_per_atom": 13.72, "magnetic_order": "antiferromagnetic", "kind_of_order_is_decided_in_this_method": true, "net_moment_μB_per_formula_unit": 0.0, "dimensions_of_bonding": 3, "is_polar": true, "nearest_neighbours_Å": {"Cu–O": 1.81, "Y–O": 2.34, "Sr–O": 2.58, "Ba–O": 2.71}, "neighbours": {"Ba": "9 O at 2.71 to 3.14 Å", "Sr": "9 O at 2.58 to 2.95 Å", "Y": "8 O at 2.34 to 2.43 Å [YO₈ cube]", "Cu1": "3 O (1 at 1.81, 1 at 1.82 and 1 at 1.88 Å) [CuO₃, flat, with angles of 95, 104 and 161°]", "Cu2": "5 O (4 at 1.91 to 1.96 and 1 at 2.26 Å) [CuO₅ square pyramid]", "Cu3": "5 O (4 at 1.91 to 1.96 and 1 at 2.49 Å) [CuO₅ square pyramid]", "O1": "2 Cu at 1.88 Å (165° apart), 2 Sr at 2.71 Å and 2 Ba at 3.14 Å", "O2, O4 and O6": "2 Cu at 1.91 to 1.96 Å (162 to 171° apart), 2 Y at 2.34 to 2.43 Å and 2 Sr at 2.69 to 2.85 Å", "O3, O5 and O7": "2 Cu at 1.91 to 1.96 Å (167 to 171° apart), 2 Y at 2.37 to 2.41 Å and 2 Ba at 2.84 to 2.96 Å", "O8": "2 Cu at 1.81 and 2.26 Å (160° apart) and 4 Sr (2 at 2.58 and 2 at 2.95 Å)", "O9": "2 Cu at 1.82 and 2.49 Å and 4 Ba (2 at 2.71 and 2 at 2.82 Å)"}, "shortest_distances_of_other_pairs_Å": {"Y–Cu": 3.17, "Sr–Cu": 3.24, "Cu–Cu": 3.3, "Ba–Cu": 3.35, "Sr–Y": 3.46, "Ba–Y": 3.64, "Ba–Ba": 3.7, "Sr–Sr": 3.72, "Y–Y": 3.8}, "lowest_mixture_of_other_formulas": [{"formula": "BaY2CuO5", "space_group": "Pnma", "share_of_atoms": 0.36, "formation_energy_eV_per_atom": -3.066, "structure_is_from": "the Materials Project"}, {"formula": "SrCuO2", "space_group": "Cmcm", "share_of_atoms": 0.32, "formation_energy_eV_per_atom": -1.993, "structure_is_from": "the Materials Project"}, {"formula": "CuO", "space_group": "C2/c", "share_of_atoms": 0.16, "formation_energy_eV_per_atom": -0.813, "structure_is_from": "the Materials Project"}, {"formula": "BaCuO2", "space_group": "Cmcm", "share_of_atoms": 0.16, "formation_energy_eV_per_atom": -1.914, "structure_is_from": "the Materials Project"}], "energy_above_that_mixture_meV_per_atom": 36}, "structure": {"cell": {"a": 7.6, "b": 7.775, "c": 23.211}, "sites": [["Ba", "8d", 0.2432, 0, 0], ["Sr", "8d", 0.2447, 0, 0.1943], ["Y", "8d", 0.2498, 0, 0.8434], ["Cu", "8c", 0, 0.2397, 0.0988], ["Cu", "8c", 0, 0.2481, 0.7716], ["Cu", "8c", 0, 0.2489, 0.4138], ["O", "4a", 0, 0, 0.1096], ["O", "4a", 0, 0, 0.2781], ["O", "4a", 0, 0, 0.404], ["O", "4a", 0, 0, 0.7844], ["O", "4a", 0, 0, 0.9074], ["O", "8b", 0.25, 0.25, 0.2815], ["O", "8b", 0.25, 0.25, 0.4047], ["O", "8c", 0, 0.211, 0.6749], ["O", "8c", 0, 0.2329, 0.5208]], "relaxed_in": "r²SCAN+U (U = 3 eV on Cu)", "before_relaxation": {"source": "a calculated one from the Materials Project", "space_group": "Fmm2", "cell": {"a": 7.644, "b": 7.824, "c": 23.535}, "sites": [["Ba", "8d", 0.2419, 0, 0], ["Sr", "8d", 0.2438, 0, 0.1913], ["Y", "8d", 0.2497, 0, 0.8426], ["Cu", "8c", 0, 0.2448, 0.0962], ["Cu", "8c", 0, 0.2485, 0.7708], ["Cu", "8c", 0, 0.2486, 0.4132], ["O", "4a", 0, 0, 0.1004], ["O", "4a", 0, 0, 0.2772], ["O", "4a", 0, 0, 0.4029], ["O", "4a", 0, 0, 0.7809], ["O", "4a", 0, 0, 0.905], ["O", "8b", 0.25, 0.25, 0.2809], ["O", "8b", 0.25, 0.25, 0.4029], ["O", "8c", 0, 0.2215, 0.6732], ["O", "8c", 0, 0.2274, 0.5187]]}}, "notes_on_the_results": {"notes": ["Through its 9 O, Ba shares faces with 4 Ba, 1 Y and 4 Cu, edges with 2 Cu, and corners with 4 Ba, 2 Sr, 4 Y and 2 Cu. Through its 9 O, Sr shares faces with 4 Sr, 1 Y and 4 Cu, edges with 2 Cu, and corners with 2 Ba, 4 Sr, 4 Y and 2 Cu. Through its 8 O, Y shares faces with 1 Ba and 1 Sr, edges with 4 Y and 8 Cu, and corners with 4 Ba and 4 Sr. Through its 3 O, Cu1 shares edges with 2 Ba and 2 Sr, and corners with 2 Ba, 2 Sr and 3 Cu (Cu–O–Cu 160 to 170°). Through its 5 O, Cu2 shares faces with 4 Sr, edges with 4 Y, and corners with 5 Cu (Cu–O–Cu 160 to 171°). Through its 5 O, Cu3 shares faces with 4 Ba, edges with 4 Y, and corners with 5 Cu (Cu–O–Cu 167 to 171°).", "The formation energy is relative to bcc Ba, fcc Sr (ferromagnetic in r²SCAN, unlike the real metal; the moments lower that metal by about 8 meV per Sr atom), hcp Y (ferromagnetic in r²SCAN, unlike the real metal; the moments lower that metal by about 40 meV per Y atom), Cu's fitted energy and O₂'s fitted energy.", "Occupations of the d shells' natural orbitals, out of 1 for each spin, with U = 3 eV on Cu: Cu1, majority 1.00 × 2, 0.99, 0.98, 0.92 and minority 1.00 × 2, 0.99, 0.96, 0.54; Cu2, majority 1.00 × 3, 0.98, 0.97 and minority 1.00 × 3, 0.97, 0.42; Cu3, majority 1.00 × 3, 0.98, 0.97 and minority 1.00 × 3, 0.97, 0.43.", "The electrons with a U may settle in several states, and this is the lowest that a search found in this cell.", "The band gap is indirect, from the zone-boundary point k = (0.5, 0.5, 0.5) to a point near k = (0, 0.52, 0.48). The least direct gap lies at the zone-boundary point k = (0.5, 0.5, 0.5). Here k is in the reciprocal axes of the conventional cell."]}, "run_times": {"relaxation_and_ground_state": ["The learned potential PET-MAD, first guess at the structure, which DFT may not use (25 atoms): 13 s on 4 vCPUs (AMD EPYC).", "r²SCAN+U single point, 7 runs (25 atoms): from 32 s (72 k-points, light settings) to 56 s (25 k-points, spin-polarised) on 4 vCPUs (AMD EPYC), summing to 5.3 min.", "r²SCAN+U single point, 46 runs (spin-polarised): from 22 s (25 atoms, 72 k-points, light settings) to 92 s (25 atoms, 135 k-points) on 16 vCPUs (AMD EPYC), summing to 37 min.", "r²SCAN+U search for the lowest filling of the orbitals, 3 runs (25 atoms, 9 k-points, spin-polarised, light settings): 44 s to 11 min each on 4 vCPUs (AMD EPYC), summing to 13 min.", "r²SCAN+U relaxation, 4 runs (25 atoms, spin-polarised): from 79 s (64 k-points, 8 steps) to 2.5 min (135 k-points, 11 steps) on 16 vCPUs (AMD EPYC), summing to 6.7 min.", "r²SCAN+U single point (25 atoms, 72 k-points, spin-polarised, light settings): 53 s on 16 vCPUs (AMD EPYC).", "r²SCAN+U single point with band energies, 2 runs (25 atoms, 135 k-points, spin-polarised): 72 s (bands at 52 k-points) and 2.1 min (bands at 61 k-points) on 16 vCPUs.", "Together these used 14 vCPU-hours."]}}